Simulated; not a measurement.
{"series": "Ions by the loss of NMe2 from GaMeₙ(NMe2), in the gas", "what_changes": "the number of Me ligands, n", "about": "These values are gathered from the members' own records, and the series may have further members that aren't given here. A pair of members is compared in the methods that have both. The methods disagree on it if two put it in opposite orders, each by more than any stated margin, and it's otherwise too close to tell if one is within that margin. Signs are counted likewise. A percentage is null where the mean size is within the margin. Agreement between methods doesn't show that they're right.", "quantities": [{"quantity": "the threshold at 0 K of dissociative attachment, with the electron on what is lost, in eV", "methods_and_checks": ["A threshold is the least energy that an electron has to bring for the parts at rest, with no barrier or resonance calculated, and a negative one means that the step gives out energy. Single points in PySCF, in a triple-zeta basis with diffuse functions (quadruple zeta for CCSD(T)), on ωB97X-D3(BJ) structures, with a shared spin–orbit shift and, unless the value is vertical, zero-point energy. A member may never have been made. Each ion has the lowest form that any start reached. Other isomers weren't searched for, and may lie lower. Thresholds of attachment aren't checked against measurements."], "members": [{"member": "e⁻ + Ga(NMe2) → Ga + NMe2⁻", "ωB97M-V": 2.6, "PBE0-D3(BJ)": 2.61, "r²SCAN-D4": 2.58, "B2GP-PLYP-D3(BJ)": 2.74, "CCSD(T)": 2.67}, {"member": "e⁻ + GaMe(NMe2) → GaMe + NMe2⁻", "ωB97M-V": 0.99, "PBE0-D3(BJ)": 1.14, "r²SCAN-D4": 1.18, "B2GP-PLYP-D3(BJ)": 1.17, "CCSD(T)": 1.11}, {"member": "e⁻ + GaMe2(NMe2) → GaMe2 + NMe2⁻", "ωB97M-V": 2.93, "PBE0-D3(BJ)": 2.87, "r²SCAN-D4": 2.78, "B2GP-PLYP-D3(BJ)": 3.02, "CCSD(T)": 3.06}], "agreement": {"margin": 0.05, "all methods": {"on_each_member's_sign": {"agree": 3, "disagree": 0}, "on_each_pair's_order": {"agree": 3, "disagree": 0}}, "PBE0-D3(BJ) against ωB97M-V": {"on_each_member's_sign": {"agree": 3, "disagree": 0}, "on_each_pair's_order": {"agree": 3, "disagree": 0}, "mean_difference": 0.0333, "mean_absolute_difference_as_percent_of_the_mean_size": 3.4, "mean_absolute_difference_in_changes_between_members_as_percent_of_their_mean_size": 10.8}, "r²SCAN-D4 against ωB97M-V": {"on_each_member's_sign": {"agree": 3, "disagree": 0}, "on_each_pair's_order": {"agree": 3, "disagree": 0}, "mean_difference": 0.00667, "mean_absolute_difference_as_percent_of_the_mean_size": 5.5, "mean_absolute_difference_in_changes_between_members_as_percent_of_their_mean_size": 17.5}, "B2GP-PLYP-D3(BJ) against ωB97M-V": {"on_each_member's_sign": {"agree": 3, "disagree": 0}, "on_each_pair's_order": {"agree": 3, "disagree": 0}, "mean_difference": 0.137, "mean_absolute_difference_as_percent_of_the_mean_size": 6.3, "mean_absolute_difference_in_changes_between_members_as_percent_of_their_mean_size": 4.6}, "CCSD(T) against ωB97M-V": {"on_each_member's_sign": {"agree": 3, "disagree": 0}, "on_each_pair's_order": {"agree": 3, "disagree": 0}, "mean_difference": 0.107, "mean_absolute_difference_as_percent_of_the_mean_size": 4.9, "mean_absolute_difference_in_changes_between_members_as_percent_of_their_mean_size": 3.1}}}, {"quantity": "the threshold at 0 K of dissociative ionisation, in eV", "methods_and_checks": ["A threshold is the least energy that an electron has to bring for the parts at rest, with no barrier or resonance calculated, and a negative one means that the step gives out energy. Single points in PySCF, in a triple-zeta basis with diffuse functions (quadruple zeta for CCSD(T)), on ωB97X-D3(BJ) structures, with a shared spin–orbit shift and, unless the value is vertical, zero-point energy. A member may never have been made. Each ion has the lowest form that any start reached. Other isomers weren't searched for, and may lie lower. The check that follows covers only the members that are marked as within it. On 16 measured thresholds of dissociative ionisation (of halomethanes, three hydrides and three carbonyls), ωB97M-V is off by a mean of 0.25 eV (2.1%), which passes the limit of 3% that was set beforehand, as do its trends."], "members": [{"member": "e⁻ + Ga(NMe2) → Ga⁺ + NMe2 + 2 e⁻", "ωB97M-V": 8.98, "PBE0-D3(BJ)": 9.04, "r²SCAN-D4": 9.14, "B2GP-PLYP-D3(BJ)": 9.15, "CCSD(T)": 9.16}, {"member": "e⁻ + GaMe(NMe2) → GaMe⁺ + NMe2 + 2 e⁻", "ωB97M-V": 9.28, "PBE0-D3(BJ)": 9.26, "r²SCAN-D4": 9.31, "B2GP-PLYP-D3(BJ)": 9.39, "CCSD(T)": 9.5}, {"member": "e⁻ + GaMe2(NMe2) → GaMe2⁺ + NMe2 + 2 e⁻", "ωB97M-V": 9.28, "PBE0-D3(BJ)": 9.18, "r²SCAN-D4": 9.18, "B2GP-PLYP-D3(BJ)": 9.35, "CCSD(T)": 9.53}], "agreement": {"margin": 0.05, "all methods": {"on_each_member's_sign": {"agree": 3, "disagree": 0}, "on_each_pair's_order": {"agree": 1, "disagree": 0, "too_close_to_tell": 2}}, "PBE0-D3(BJ) against ωB97M-V": {"on_each_member's_sign": {"agree": 3, "disagree": 0}, "on_each_pair's_order": {"agree": 2, "disagree": 0, "too_close_to_tell": 1}, "mean_difference": -0.02, "mean_absolute_difference_as_percent_of_the_mean_size": 0.7, "mean_absolute_difference_in_changes_between_members_as_percent_of_their_mean_size": 53.3}, "r²SCAN-D4 against ωB97M-V": {"on_each_member's_sign": {"agree": 3, "disagree": 0}, "on_each_pair's_order": {"agree": 1, "disagree": 0, "too_close_to_tell": 2}, "mean_difference": 0.03, "mean_absolute_difference_as_percent_of_the_mean_size": 1.1, "mean_absolute_difference_in_changes_between_members_as_percent_of_their_mean_size": 86.7}, "B2GP-PLYP-D3(BJ) against ωB97M-V": {"on_each_member's_sign": {"agree": 3, "disagree": 0}, "on_each_pair's_order": {"agree": 2, "disagree": 0, "too_close_to_tell": 1}, "mean_difference": 0.117, "mean_absolute_difference_as_percent_of_the_mean_size": 1.3, "mean_absolute_difference_in_changes_between_members_as_percent_of_their_mean_size": 33.3}, "CCSD(T) against ωB97M-V": {"on_each_member's_sign": {"agree": 3, "disagree": 0}, "on_each_pair's_order": {"agree": 2, "disagree": 0, "too_close_to_tell": 1}, "mean_difference": 0.217, "mean_absolute_difference_as_percent_of_the_mean_size": 2.4, "mean_absolute_difference_in_changes_between_members_as_percent_of_their_mean_size": 23.3}}}, {"quantity": "the threshold at 0 K of dissociative attachment, with the electron on what remains, in eV", "methods_and_checks": ["A threshold is the least energy that an electron has to bring for the parts at rest, with no barrier or resonance calculated, and a negative one means that the step gives out energy. Single points in PySCF, in a triple-zeta basis with diffuse functions (quadruple zeta for CCSD(T)), on ωB97X-D3(BJ) structures, with a shared spin–orbit shift and, unless the value is vertical, zero-point energy. A member may never have been made. Each ion has the lowest form that any start reached. Other isomers weren't searched for, and may lie lower. Thresholds of attachment aren't checked against measurements."], "members": [{"member": "e⁻ + Ga(NMe2) → Ga⁻ + NMe2", "note": "One determinant may give only part of the spin–orbit lowering of the free Ga⁻, so thresholds that produce it may be too high.", "ωB97M-V": 2.89, "PBE0-D3(BJ)": 2.67, "r²SCAN-D4": 2.56, "B2GP-PLYP-D3(BJ)": 3.03, "CCSD(T)": 2.93}, {"member": "e⁻ + GaMe2(NMe2) → GaMe2⁻ + NMe2", "ωB97M-V": 2.42, "PBE0-D3(BJ)": 2.38, "r²SCAN-D4": 2.3, "B2GP-PLYP-D3(BJ)": 2.55, "CCSD(T)": 2.52}], "agreement": {"margin": 0.05, "all methods": {"on_each_member's_sign": {"agree": 2, "disagree": 0}, "on_each_pair's_order": {"agree": 1, "disagree": 0}}, "PBE0-D3(BJ) against ωB97M-V": {"on_each_member's_sign": {"agree": 2, "disagree": 0}, "on_each_pair's_order": {"agree": 1, "disagree": 0}, "mean_difference": -0.13, "mean_absolute_difference_as_percent_of_the_mean_size": 4.9, "mean_absolute_difference_in_changes_between_members_as_percent_of_their_mean_size": 38.3}, "r²SCAN-D4 against ωB97M-V": {"on_each_member's_sign": {"agree": 2, "disagree": 0}, "on_each_pair's_order": {"agree": 1, "disagree": 0}, "mean_difference": -0.225, "mean_absolute_difference_as_percent_of_the_mean_size": 8.5, "mean_absolute_difference_in_changes_between_members_as_percent_of_their_mean_size": 44.7}, "B2GP-PLYP-D3(BJ) against ωB97M-V": {"on_each_member's_sign": {"agree": 2, "disagree": 0}, "on_each_pair's_order": {"agree": 1, "disagree": 0}, "mean_difference": 0.135, "mean_absolute_difference_as_percent_of_the_mean_size": 5.1, "mean_absolute_difference_in_changes_between_members_as_percent_of_their_mean_size": 2.1}, "CCSD(T) against ωB97M-V": {"on_each_member's_sign": {"agree": 2, "disagree": 0}, "on_each_pair's_order": {"agree": 1, "disagree": 0}, "mean_difference": 0.07, "mean_absolute_difference_as_percent_of_the_mean_size": 2.6, "mean_absolute_difference_in_changes_between_members_as_percent_of_their_mean_size": 12.8}}}]}